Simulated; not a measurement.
{"formula": "Mg14AgAl", "space_group": "P4/mmm", "property": "orbital make-up of the electronic states", "method": {"name": "r²SCAN, with Löwdin's projections of the states", "program": "our DFT code", "known_error": "In our tests on 61 crystals, our DFT code and VASP agreed within 0.05 eV on a centre and 1 point on a share nine times in ten, but another choice of orbitals often changes a share by 10 to 60% of itself, and typically moves a centre by 0.1 eV, or by 0.3 for an early metal's d and 0.7 for a metal's p."}, "notes": ["Our DFT code projects the states on free atoms' orbitals, made orthogonal by Löwdin's method, and our own script averages over energy, so counts and shares are approximate.", "A shell's centre is the mean energy of the middle 80% of its filled states, over all its element's atoms, and its marks are the means around their 10% and 90% points. Its count includes its share of the bonds, so a formally empty shell has one too.", "Energies are from the Fermi level, and states are counted down to −12 eV, or −17 for Al 3p. A shell may have gaps between its marks, so its centre is a mean and needn't be a level. Weight in a distant band can pull a mark far out, and the centre too.", "Densities of states are of both spins, and are converged to about 5%, except beside narrow peaks and in dips. Those at the Fermi level are averaged over about 0.1 eV, so beside a steep edge they take in its tail."], "caution": "Some of these results are doubtful; see the notes after them.", "structure": {"cell": {"a": 6.331, "c": 8.563}, "sites": [["Mg", "1a", 0, 0, 0], ["Mg", "1c", 0.5, 0.5, 0], ["Mg", "2e", 0, 0.5, 0.5], ["Mg", "2f", 0, 0.5, 0], ["Mg", "8r", 0.2486, 0.2486, 0.2639], ["Ag", "1b", 0, 0, 0.5], ["Al", "1d", 0.5, 0.5, 0.5]], "relaxed_in": "r²SCAN", "starting_structure": "a calculated one from the Alexandria database"}, "values": {"filled_shells": {"Ag 4d": {"electrons_per_atom": 9.9, "centre_eV": -5.23, "lower_mark_eV": -5.4, "upper_mark_eV": -4.7}, "Al 3p": {"electrons_per_atom": 3.6, "centre_eV": -2.59, "lower_mark_eV": -5.2, "upper_mark_eV": -0.6}}, "states_at_the_fermi_level_per_eV_per_atom": 0.37, "mean_states_per_eV_per_atom_in_ranges_from_the_fermi_level": {"−1.5 to 0 eV": 0.37, "−0.3 to 0 eV": 0.4, "0 to 0.3 eV": 0.36, "0 to 1.5 eV": 0.4}, "shares_at_the_fermi_level_percent": {"Al 3p": 9, "Ag 4d": 1, "the rest": 90}, "states_at_the_fermi_level_per_eV_per_atom_of_its_element": {"Ag 4d": 0.03, "Al 3p": 0.55}}, "ground_state": {"method": "r²SCAN", "program": "our DFT code", "energy_above_hull_meV_per_atom": 36, "magnetic_order": "none"}, "notes_on_the_results": {"notes": ["Within 1.5 eV of the Fermi level the density of states, per eV and atom and averaged over about 0.1 eV, is highest (0.45) at +1.40 eV. Within 1.5 eV of the Fermi level it is lowest (0.31) at −1.00 eV.", "The rest of the states lies in shells that aren't named, such as most elements' outer s, or in no orbital, as between the atoms. At the Fermi level it is so large that the named shells are a poor description. Most metals' empty p shells aren't projected on, so their neighbours' counts and shares take in part of that weight."]}, "run_times": {"this_property": ["Our DFT code, r²SCAN single point with density of states (16 atoms, 144 k-points, 968-point k-mesh for the density of states): 21 s on 16 vCPUs (AMD EPYC)."]}}